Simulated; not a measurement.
{"formula": "NaAlSiO4", "space_group": "P2_13", "property": "effective masses", "method": {"name": "r²SCAN without spin–orbit coupling or phonons, as the bare bands' conductivity masses, averaged over each edge's carriers at 300 K", "program": "The DFT code and BoltzTraP2 26.3.1", "known_error": "We have no test on bands as narrow as its holes', whose masses depend strongly on the functional, and whose real carriers often hop as small polarons, while in our tests the electrons' masses of 12 semiconductors were 8% off HSE06's."}, "notes": ["The distance to the next band is the least at one k-point, among the states within 0.1 eV of the edge.", "Coordinates of k are in the reciprocal axes of the conventional cell.", "The remaining notes are on the crystal's structure and ground state.", "A real form can lie above another if it is made at high pressure or temperature. DFT can also misrank two forms, as r²SCAN puts rutile above anatase, and hcp Co above bcc.", "The gap in r²SCAN is typically 20 to 30% too narrow, by our tests."], "caution": "The crystal's structure or ground state is in some doubt; see the notes after the results.", "structure": {"cell": {"a": 7.335}, "sites": [["Na", "4a", 0.2732, 0.2732, 0.2732], ["Al", "4a", 0.7843, 0.7843, 0.7843], ["Si", "4a", 0.5226, 0.5226, 0.5226], ["O", "4a", 0.6486, 0.6486, 0.6486], ["O", "12b", 0.0277, 0.372, 0.8343]], "relaxed_in": "r²SCAN", "starting_structure": "a calculated one from the Materials Project"}, "values": {"electron_mass_mₑ": 0.52, "electron_density_of_states_mass_mₑ": 0.52, "effective_density_of_conduction_states_at_300_K_per_cm3": 9.4e+18, "conduction_bottom_at": "Γ", "distance_to_the_next_conduction_band_eV": 2.57, "hole_mass_mₑ": 11, "hole_density_of_states_mass_mₑ": 20, "effective_density_of_valence_states_at_300_K_per_cm3": 2.2e+21, "valence_top_at": "near k = (0.46, 0.46, 0.46)", "distance_to_the_next_valence_band_eV": 0.0}, "ground_state": {"method": "r²SCAN", "program": "dft", "energy_above_hull_meV_per_atom": 18, "magnetic_order": "none"}, "notes_on_the_results": {"notes": ["Two bands meet at the valence top, to within 5 meV.", "The remaining notes are on the crystal's structure and ground state.", "The crystal lies 18 meV per atom above another structure of this formula, a measured one (COD 2100988) in space group Pca2_1."]}, "run_times": {"this_property": ["r²SCAN single point with band energies (28 atoms, 3×3×3 k-mesh, bands at 15 k-points): 24 s on 4 vCPUs (AMD EPYC).", "r²SCAN single point with band energies, 4 runs (28 atoms, 3×3×3 k-mesh): from 20 s (bands at 77 k-points) to 49 s (bands at 320 k-points) on 16 vCPUs (AMD EPYC), summing to 2.3 min.", "BoltzTraP2, band interpolation and Boltzmann transport (28 atoms, 9 bands, 146 irreducible k-points): 4 s on 4 vCPUs (AMD EPYC).", "Together these used 39 vCPU-minutes."]}}